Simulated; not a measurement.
{"formula": "C10H12BN3O2", "space_group": "Pc", "property": "effective masses", "method": {"name": "r²SCAN+rVV10 without spin–orbit coupling or phonons, as the bare bands' conductivity masses, averaged over each edge's carriers at 300 K", "program": "The DFT code and BoltzTraP2 26.3.1"}, "notes": ["A carrier's mass is the harmonic mean over directions.", "The distance to the next band is the least at one k-point, among the states within 0.1 eV of the edge.", "A density-of-states mass gives the effective density of states at 300 K, and can lie under the conductivity mass where a band isn't parabolic.", "Coordinates of k are in the reciprocal axes of the conventional cell.", "The remaining notes are on the crystal's structure and ground state.", "In a crystal of molecules, the gap in r²SCAN+rVV10 was typically 35 to 45% narrower than by G₀W₀ in our tests."], "caution": "Some of these results are doubtful; see the notes after them.", "structure": {"cell": {"a": 8.449, "b": 5.845, "c": 10.11, "beta": 105.49}, "sites": [["C", "2a", 0, 0.0589, 0], ["C", "2a", 0.0123, 0.4236, 0.1327], ["C", "2a", 0.3885, 0.0991, 0.2255], ["C", "2a", 0.4521, 0.2966, 0.3217], ["C", "2a", 0.6695, 0.4131, 0.0842], ["C", "2a", 0.7472, 0.2469, 0.0264], ["C", "2a", 0.761, 0.4169, 0.6673], ["C", "2a", 0.9, 0.1065, 0.399], ["C", "2a", 0.9188, 0.2481, 0.0517], ["C", "2a", 0.9309, 0.4126, 0.6903], ["H", "2a", 0.2213, 0.292, 0.5359], ["H", "2a", 0.2754, 0.4992, 0.3674], ["H", "2a", 0.3827, 0.3627, 0.7749], ["H", "2a", 0.4672, 0.2403, 0.4273], ["H", "2a", 0.5712, 0.3536, 0.3117], ["H", "2a", 0.5367, 0.4121, 0.0642], ["H", "2a", 0.6737, 0.1169, 0.9617], ["H", "2a", 0.6981, 0.288, 0.7116], ["H", "2a", 0.8156, 0.1996, 0.4446], ["H", "2a", 0.8258, 0.0198, 0.3077], ["H", "2a", 0.9792, 0.2306, 0.3683], ["H", "2a", 1.0015, 0.2779, 0.7537], ["B", "2a", 0.2023, 0.4182, 0.1406], ["O", "2a", 0.2472, 0.4557, 0.5329], ["O", "2a", 0.4565, 0.0896, 0.7364], ["N", "2a", 0.156, 0.0116, 0.0433], ["N", "2a", 0.2487, 0.1651, 0.1349], ["N", "2a", 0.3283, 0.4834, 0.2864]], "relaxed_in": "r²SCAN+rVV10", "starting_structure": "a measured one from the Crystallography Open Database"}, "values": {"electron_mass_mₑ": 3.8, "electron_masses_by_direction_mₑ": {"at 2° from the normal to the bc plane": 1.7, "at 2° from c": 6.0, "along b": 23}, "electron_density_of_states_mass_mₑ": 5.0, "effective_density_of_conduction_states_at_300_K_per_cm3": 2.8e+20, "conduction_bottom_at": "zone-boundary point k = (0, 0.5, 0)", "distance_to_the_next_conduction_band_eV": 0.0, "hole_mass_mₑ": 10, "hole_masses_by_direction_mₑ": {"along b": 6.5, "at 6° from a": 8.7, "at 6° from the normal to the ab plane": 32}, "hole_density_of_states_mass_mₑ": 8.4, "effective_density_of_valence_states_at_300_K_per_cm3": 6.1e+20, "valence_top_at": "zone-boundary point k = (0.5, 0, 0)", "distance_to_the_next_valence_band_eV": 0.0}, "ground_state": {"method": "r²SCAN+rVV10", "program": "dft", "energy_above_hull_meV_per_atom": 203, "magnetic_order": "none"}, "notes_on_the_results": {"notes": ["HSE06 puts the valence top at zone-boundary point k = (0, 0.5, 0), so the holes' masses may differ from these."], "on_the_method": {"known_error": "We have no test on crystals of molecules or on bands as narrow as its electrons' and holes', whose masses depend strongly on the functional, and whose real carriers often hop as small polarons."}}, "run_times": {"this_property": ["r²SCAN+rVV10 single point with band energies, 5 runs (56 atoms, 24 k-points): from 12 s (bands at 39 k-points) to 94 s (bands at 268 k-points) on 16 vCPUs, summing to 3.9 min.", "BoltzTraP2, band interpolation and Boltzmann transport (56 atoms, 4 bands, 467 irreducible k-points): 4 s on 4 vCPUs (Intel Xeon).", "Together these used 62 vCPU-minutes."]}}